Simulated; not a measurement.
{"material": "Fm-3m ZrN(100) on P-6m2 TaN(10-10)", "family": "joints between two conductors", "design": {"substrate": "TaN P-6m2", "film": "ZrN", "fit": 1}, "method": "One abrupt interface between two stoichiometric slabs in vacuum, at 0 K, with the film strained to the substrate. Indices are on the axes of each space group's standard setting. Each crystal was relaxed beforehand in r²SCAN+rVV10 in VASP. The learned potential PET-MAD ranked its faces and endings, and with D3 chose the arrangement, and but for magnetic metals and some other magnets set the film's thinning and inner displacements and each slab's far face, which DFT holds as they are. r²SCAN+rVV10 in our DFT code (PAW, 480 eV, dipole correction) relaxed up to 6 Å on each side of the interface, and the same atoms of each slab alone, for up to three pairs of endings. The values are those of the pair with the highest work of separation less the cost of its two cuts, which is the potential's less what the bare slabs gain in DFT.", "check_against_measurements": {"summary": "The works were compared with published values for 30 pairs. The 6 pairs of solid elements, whose values rest on estimated surface energies, were 0.27 J/m² off (root mean square), but the 24 of a metal on a carbide, nitride or boride, mostly measured as liquid drops and then raised by 28% (the median by which the solid metals' calculated surface energies exceed their liquids' measured surface tensions), were 1.3 J/m² too high on average, and their differences hardly beat predicting none (1.15 against 1.26 J/m²). The work functions of 41 faces, nearly all of elements, were 0.31 eV off, and 0.11 eV too low on average. Works between other compounds, and the distance, are unchecked. About a fifth of the library was added after this comparison: most of its magnets, ordered alloys and semimetals, every crystal of over 24 atoms, and those with Pr, Nd or a noble gas.", "properties": {"work of separation": {"bar": "missed, with an error in a change of 1.18 J/m², against a bar of 0.45 and 1.44 for predicting no change", "least_change_taken_as_resolved": "1.45 J/m²"}, "contact potential": {"bar": "missed, with an error in a change of 0.41 eV, against a bar of 0.30 and 0.82 for predicting no change", "least_change_taken_as_resolved": "0.45 eV"}}}, "warnings": ["Nothing tests how far the two crystals would react in time, or whether this interface could be grown. Other faces, endings or oxygen contents can give very different values."], "substrate": {"formula": "TaN", "space_group": "P-6m2", "lattice_lengths_A": [2.931, 2.931, 2.881], "face": "(10-10)", "cells_in_the_ending": 1, "outer_planes_before_relaxing": "N, Ta at 0.8 Å, N at 2.5 Å", "on_the_relaxed_bare_face": "each element's outermost atom lies at a depth of 0.0 Å for N and 0.6 Å for Ta", "bare_work_function_eV": 5.44}, "film": {"formula": "ZrN", "space_group": "Fm-3m", "lattice_lengths_A": [4.58, 4.58, 4.58], "face": "(100)", "cells_in_the_ending": 1, "outer_planes_before_relaxing": "ZrN, ZrN at 2.3 Å", "on_the_relaxed_bare_face": "each element's outermost atom lies at a depth of 0.0 Å for N and 0.2 Å for Zr", "note": "The lattice lengths are the unstrained crystal's, and the bare levels the strained film's.", "bare_work_function_eV": 2.18}, "fit": "4 cells of ZrN(100) on 5 of TaN(10-10), with [01-1] along [1-21-6], in 42.2 Å² and 98 atoms; the film is strained by +1.2% and −0.5% in the plane and +0.1% along its normal", "values": {"work_of_separation_J_per_m2": 2.13, "shortest_distance_across_A": 2.29, "contact_potential_eV": -3.26}, "standard_errors": {}, "definitions": {"work_of_separation_J_per_m2": "The energy to part the interface into two relaxed slabs, with the film still strained.", "shortest_distance_across_A": "The shortest distance between an atom of the substrate and one of the film.", "contact_potential_eV": "The film's work function less the substrate's, on the bare faces that join."}, "search": ["the learned potential PET-MAD, with D3's dispersion, relaxed 32 placings, and has a work of separation of 2.12 J/m² for this one", "TaN ends, before relaxing and in one cell of its face, in N, Ta at 0.8 Å, N at 2.5 Å", "ZrN ends, before relaxing and in one cell of its face, in ZrN, ZrN at 2.3 Å"], "other_endings": [], "bonding": "shortest distance across 2.29 Å (Zr–N, the film's atom first); contacts within 1.17 times their covalent radii and 0.7 Å of both atoms' shortest: Zr–N 14.2 per nm² at 2.29–2.75 Å, Zr–Ta 4.7 per nm² at 3.14 Å", "structure": {"cell_A": [[-5.762, 2.93, 0.0], [-2.881, -5.861, 0.0], [0.0, 0.0, 38.4]], "symbols": "Ta N Ta N Ta N Ta N Ta N Ta N Ta N Ta N Ta N Ta N Ta N Ta N Ta N Ta N Ta N Ta N Ta N Ta N Ta N Ta N Ta N Ta N Ta N Ta N Ta N Zr N Zr N Zr N Zr N Zr N Zr N Zr N Zr N Zr N Zr N Zr N Zr N Zr N Zr N Zr N Zr N Zr N Zr N Zr N Zr N Zr N Zr N Zr N Zr N", "substrate_atoms": 50, "positions_from_the_learned_potential_A": [[-5.76, 0.0, 6.81], [-4.32, -1.46, 7.64], [-5.76, -1.46, 9.33], [-4.32, -2.93, 10.18], [-5.76, -0.0, 11.86], [-4.32, -1.47, 12.71], [-5.76, -1.47, 14.41], [-4.33, -2.94, 15.24], [-5.75, -2.92, 16.97], [-4.32, -1.47, 17.79], [-2.88, -5.86, 6.81], [-4.32, 1.47, 7.64], [-5.76, 1.47, 9.33], [-4.32, -0.0, 10.18], [-5.76, 2.93, 11.86], [-4.32, 1.47, 12.71], [-5.76, 1.47, 14.41], [-4.32, 0.01, 15.24], [-5.76, 0.03, 16.94], [-4.33, 1.53, 17.73], [-2.88, 0.0, 6.81], [-1.44, -1.46, 7.64], [-2.88, -1.46, 9.33], [-1.44, -2.93, 10.18], [-2.88, -0.0, 11.86], [-1.44, -1.47, 12.71], [-2.88, -1.46, 14.41], [-7.2, -0.0, 15.21], [-2.88, -2.96, 16.94], [-1.54, -1.49, 17.66], [-5.76, -2.93, 6.81], [-4.32, -4.39, 7.64], [-5.76, -4.4, 9.33], [-1.44, -0.0, 10.18], [-5.76, -2.93, 11.86], [-4.32, -4.4, 12.71], [-5.76, -4.4, 14.41], [-1.45, -0.0, 15.23], [-2.89, -0.01, 16.97], [-4.31, -4.46, 17.73], [-2.88, -2.93, 6.81], [-7.2, -1.46, 7.64], [-2.88, -4.4, 9.33], [-7.2, -2.93, 10.18], [-2.88, -2.93, 11.86], [-7.2, -1.47, 12.71], [-2.88, -4.4, 14.41], [-7.2, -2.93, 15.23], [-8.64, -2.93, 16.96], [-7.11, -1.44, 17.65], [-3.59, -0.02, 31.39], [-5.75, -0.76, 31.59], [-2.87, -2.22, 29.21], [-3.59, -0.02, 29.24], [-3.59, -0.02, 26.94], [-1.43, 0.71, 26.94], [-2.87, -2.22, 24.64], [-3.59, -0.02, 24.64], [-3.59, -0.03, 22.34], [-2.87, -2.21, 22.25], [-2.81, -2.01, 19.8], [-3.55, 0.01, 20.15], [-6.47, 1.44, 31.39], [-2.87, -2.22, 31.59], [-5.75, -0.76, 29.21], [-6.47, 1.44, 29.24], [-6.47, 1.44, 26.94], [-4.31, 2.18, 26.94], [-5.75, -0.76, 24.64], [-6.47, 1.44, 24.64], [-6.47, 1.44, 22.35], [-5.75, -0.76, 22.25], [-5.82, -0.96, 19.8], [-6.46, 1.44, 20.21], [-5.03, -2.95, 31.39], [-4.31, 2.17, 31.59], [-1.43, 0.71, 29.21], [-5.03, -2.95, 29.24], [-5.03, -2.95, 26.94], [-2.87, -2.22, 26.94], [-1.43, 0.71, 24.64], [-5.03, -2.95, 24.64], [-5.04, -2.94, 22.34], [-1.43, 0.72, 22.29], [-4.24, -5.01, 19.9], [-5.07, -2.98, 20.15], [-7.91, -1.49, 31.39], [-1.43, 0.71, 31.59], [-4.31, 2.17, 29.21], [-7.91, -1.49, 29.24], [-7.91, -1.49, 26.94], [-5.75, -0.76, 26.94], [-4.31, 2.18, 24.64], [-7.91, -1.49, 24.64], [-7.92, -1.48, 22.35], [-4.31, 2.16, 22.29], [-4.39, 2.05, 19.91], [-7.93, -1.5, 20.21]], "relaxed_positions_A": [[-5.76, 0.0, 6.81], [-4.32, -1.46, 7.64], [-5.76, -1.46, 9.33], [-4.32, -2.93, 10.18], [-5.76, 0.0, 11.86], [-4.32, -1.47, 12.71], [-5.76, -1.47, 14.4], [-4.33, -2.94, 15.26], [-5.75, -2.91, 16.96], [-4.33, -1.47, 17.73], [-2.88, -5.86, 6.81], [-4.32, 1.47, 7.64], [-5.76, 1.47, 9.33], [-4.32, -0.0, 10.18], [-5.76, 2.93, 11.86], [-4.32, 1.47, 12.71], [-5.76, 1.47, 14.4], [-4.32, 0.01, 15.26], [-5.77, 0.02, 16.93], [-4.34, 1.52, 17.72], [-2.88, 0.0, 6.81], [-1.44, -1.46, 7.64], [-2.88, -1.46, 9.33], [-1.44, -2.93, 10.18], [-2.88, 0.0, 11.86], [-1.44, -1.47, 12.71], [-2.88, -1.46, 14.4], [-7.2, -0.0, 15.23], [-2.87, -2.96, 16.93], [-1.52, -1.48, 17.62], [-5.76, -2.93, 6.81], [-4.32, -4.39, 7.64], [-5.76, -4.4, 9.33], [-1.44, -0.0, 10.18], [-5.76, -2.93, 11.86], [-4.32, -4.4, 12.71], [-5.76, -4.4, 14.41], [-1.45, -0.0, 15.25], [-2.89, -0.02, 16.96], [-4.31, -4.46, 17.72], [-2.88, -2.93, 6.81], [-7.2, -1.46, 7.64], [-2.88, -4.4, 9.33], [-7.2, -2.93, 10.18], [-2.88, -2.93, 11.86], [-7.2, -1.47, 12.71], [-2.88, -4.4, 14.4], [-7.19, -2.93, 15.25], [-8.64, -2.93, 16.95], [-7.12, -1.45, 17.62], [-3.59, -0.01, 31.39], [-5.75, -0.75, 31.59], [-2.87, -2.21, 29.2], [-3.59, -0.02, 29.24], [-3.59, -0.01, 26.93], [-1.43, 0.72, 26.93], [-2.87, -2.21, 24.64], [-3.59, -0.01, 24.64], [-3.58, -0.02, 22.35], [-2.87, -2.21, 22.24], [-2.81, -2.05, 19.94], [-3.54, 0.01, 20.14], [-6.47, 1.45, 31.39], [-2.87, -2.21, 31.59], [-5.75, -0.75, 29.2], [-6.47, 1.45, 29.24], [-6.47, 1.45, 26.93], [-4.31, 2.18, 26.93], [-5.75, -0.75, 24.64], [-6.47, 1.45, 24.64], [-6.46, 1.44, 22.35], [-5.75, -0.75, 22.24], [-5.81, -0.91, 19.93], [-6.45, 1.44, 20.2], [-5.03, -2.94, 31.39], [-4.31, 2.18, 31.59], [-1.43, 0.72, 29.2], [-5.03, -2.95, 29.24], [-5.03, -2.94, 26.93], [-2.87, -2.21, 26.93], [-1.43, 0.72, 24.64], [-5.03, -2.94, 24.64], [-5.04, -2.94, 22.35], [-1.43, 0.73, 22.29], [-4.25, -5.03, 19.94], [-5.08, -2.97, 20.14], [-7.91, -1.48, 31.39], [-1.43, 0.72, 31.59], [-4.31, 2.18, 29.2], [-7.91, -1.48, 29.24], [-7.91, -1.48, 26.93], [-5.75, -0.75, 26.93], [-4.31, 2.18, 24.64], [-7.91, -1.48, 24.64], [-7.92, -1.47, 22.35], [-4.31, 2.17, 22.29], [-4.37, 2.07, 19.94], [-7.92, -1.47, 20.2]], "largest_force_eV_per_A": 0.046}, "run_times": ["structure search with the learned potential PET-MAD and D3 (98 atoms): 149 s on 16 vCPUs (AMD EPYC).", "r²SCAN+rVV10 relaxation of a slab in our DFT code, 3 runs (48 to 98 atoms): 66 to 401 s each on 16 vCPUs (Intel Xeon).", "r²SCAN+rVV10 single point of a slab in our DFT code, 3 runs (48 to 98 atoms): 61 to 270 s each on 16 vCPUs (Intel Xeon)."]}